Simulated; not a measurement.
{"series": "Responses to fields and strains: GaN with n Ca on cation sites and n Hf on cation sites, in a cell of 48 formula units, as a film at 0% strain", "what_changes": "the number n", "about": "These values are gathered from the members' own records, and the series may have further members that aren't given here. A pair of members is compared in the methods that have both. The methods disagree on it if two put it in opposite orders, each by more than any stated margin, and it's otherwise too close to tell if one is within that margin. Signs are counted likewise. A percentage is null where the mean size is within the margin. Agreement between methods doesn't show that they're right.", "quantities": [{"quantity": "the wurtzite phase's static permittivity along c", "methods_and_checks": ["DFT, for one domain at 0 K, from structures that the learned potential PET-MAD proposed. Each functional has its own relaxations. Against measurements, the static permittivity of stress-free cells in r²SCAN+rVV10 had errors of +0 to +1% (2 values) in GaN."], "members": [{"member": "n = 0 (Ga48N48)", "r²SCAN+rVV10": 10.54, "r²SCAN": 10.63, "PBEsol": 11.19, "LDA": 10.7}, {"member": "n = 4 (Ga40Ca4Hf4N48)", "r²SCAN+rVV10": 12.24, "r²SCAN": 12.35, "PBEsol": 13.05, "LDA": 12.56}, {"member": "n = 8 (Ga32Ca8Hf8N48)", "r²SCAN+rVV10": 13.45, "r²SCAN": 13.72, "PBEsol": 14.26, "LDA": 13.69}], "agreement": {"margin": 0.05, "all methods": {"on_each_member's_sign": {"agree": 3, "disagree": 0}, "on_each_pair's_order": {"agree": 3, "disagree": 0}}, "r²SCAN against r²SCAN+rVV10": {"on_each_member's_sign": {"agree": 3, "disagree": 0}, "on_each_pair's_order": {"agree": 3, "disagree": 0}, "mean_difference": 0.157, "mean_absolute_difference_as_percent_of_the_mean_size": 1.3, "mean_absolute_difference_in_changes_between_members_as_percent_of_their_mean_size": 6.2}, "PBEsol against r²SCAN+rVV10": {"on_each_member's_sign": {"agree": 3, "disagree": 0}, "on_each_pair's_order": {"agree": 3, "disagree": 0}, "mean_difference": 0.757, "mean_absolute_difference_as_percent_of_the_mean_size": 6.3, "mean_absolute_difference_in_changes_between_members_as_percent_of_their_mean_size": 5.5}, "LDA against r²SCAN+rVV10": {"on_each_member's_sign": {"agree": 3, "disagree": 0}, "on_each_pair's_order": {"agree": 3, "disagree": 0}, "mean_difference": 0.24, "mean_absolute_difference_as_percent_of_the_mean_size": 2.0, "mean_absolute_difference_in_changes_between_members_as_percent_of_their_mean_size": 5.5}}}, {"quantity": "the wurtzite phase's e33, in C/m²", "methods_and_checks": ["DFT, for one domain at 0 K, from structures that the learned potential PET-MAD proposed. Each functional has its own relaxations. This quantity wasn't checked against measurements in GaN."], "members": [{"member": "n = 0 (Ga48N48)", "r²SCAN+rVV10": 0.79, "r²SCAN": 0.73, "PBEsol": 0.75, "LDA": 0.81}, {"member": "n = 4 (Ga40Ca4Hf4N48)", "r²SCAN+rVV10": 1.13, "r²SCAN": 1.06, "PBEsol": 1.1, "LDA": 1.17}, {"member": "n = 8 (Ga32Ca8Hf8N48)", "r²SCAN+rVV10": 1.42, "r²SCAN": 1.3, "PBEsol": 1.39, "LDA": 1.51}], "agreement": {"margin": 0.015, "all methods": {"on_each_member's_sign": {"agree": 3, "disagree": 0}, "on_each_pair's_order": {"agree": 3, "disagree": 0}}, "r²SCAN against r²SCAN+rVV10": {"on_each_member's_sign": {"agree": 3, "disagree": 0}, "on_each_pair's_order": {"agree": 3, "disagree": 0}, "mean_difference": -0.0833, "mean_absolute_difference_as_percent_of_the_mean_size": 7.5, "mean_absolute_difference_in_changes_between_members_as_percent_of_their_mean_size": 9.5}, "PBEsol against r²SCAN+rVV10": {"on_each_member's_sign": {"agree": 3, "disagree": 0}, "on_each_pair's_order": {"agree": 3, "disagree": 0}, "mean_difference": -0.0333, "mean_absolute_difference_as_percent_of_the_mean_size": 3.0, "mean_absolute_difference_in_changes_between_members_as_percent_of_their_mean_size": 1.6}, "LDA against r²SCAN+rVV10": {"on_each_member's_sign": {"agree": 3, "disagree": 0}, "on_each_pair's_order": {"agree": 3, "disagree": 0}, "mean_difference": 0.05, "mean_absolute_difference_as_percent_of_the_mean_size": 4.5, "mean_absolute_difference_in_changes_between_members_as_percent_of_their_mean_size": 11.1}}}, {"quantity": "the wurtzite phase's d33 with its plane clamped, in pm/V", "methods_and_checks": ["DFT, for one domain at 0 K, from structures that the learned potential PET-MAD proposed. Each functional has its own relaxations. This quantity wasn't checked against measurements in GaN."], "members": [{"member": "n = 0 (Ga48N48)", "r²SCAN+rVV10": 1.96, "r²SCAN": 1.82, "PBEsol": 1.96, "LDA": 1.98}, {"member": "n = 4 (Ga40Ca4Hf4N48)", "r²SCAN+rVV10": 3.76, "r²SCAN": 3.56, "PBEsol": 3.9, "LDA": 3.9}, {"member": "n = 8 (Ga32Ca8Hf8N48)", "r²SCAN+rVV10": 6.39, "r²SCAN": 5.86, "PBEsol": 6.61, "LDA": 6.82}], "agreement": {"margin": 0.05, "all methods": {"on_each_member's_sign": {"agree": 3, "disagree": 0}, "on_each_pair's_order": {"agree": 3, "disagree": 0}}, "r²SCAN against r²SCAN+rVV10": {"on_each_member's_sign": {"agree": 3, "disagree": 0}, "on_each_pair's_order": {"agree": 3, "disagree": 0}, "mean_difference": -0.29, "mean_absolute_difference_as_percent_of_the_mean_size": 7.2, "mean_absolute_difference_in_changes_between_members_as_percent_of_their_mean_size": 8.8}, "PBEsol against r²SCAN+rVV10": {"on_each_member's_sign": {"agree": 3, "disagree": 0}, "on_each_pair's_order": {"agree": 3, "disagree": 0}, "mean_difference": 0.12, "mean_absolute_difference_as_percent_of_the_mean_size": 3.0, "mean_absolute_difference_in_changes_between_members_as_percent_of_their_mean_size": 5.0}, "LDA against r²SCAN+rVV10": {"on_each_member's_sign": {"agree": 3, "disagree": 0}, "on_each_pair's_order": {"agree": 3, "disagree": 0}, "mean_difference": 0.197, "mean_absolute_difference_as_percent_of_the_mean_size": 4.9, "mean_absolute_difference_in_changes_between_members_as_percent_of_their_mean_size": 9.3}}}, {"quantity": "the wurtzite phase's thickness coupling kt², in %", "methods_and_checks": ["DFT, for one domain at 0 K, from structures that the learned potential PET-MAD proposed. Each functional has its own relaxations. This quantity wasn't checked against measurements in GaN."], "members": [{"member": "n = 0 (Ga48N48)", "r²SCAN+rVV10": 1.6, "r²SCAN": 1.4, "PBEsol": 1.5, "LDA": 1.7}, {"member": "n = 4 (Ga40Ca4Hf4N48)", "r²SCAN+rVV10": 3.8, "r²SCAN": 3.3, "PBEsol": 3.6, "LDA": 4.0}, {"member": "n = 8 (Ga32Ca8Hf8N48)", "r²SCAN+rVV10": 7.1, "r²SCAN": 5.9, "PBEsol": 6.8, "LDA": 7.8}], "agreement": {"margin": 0.15, "all methods": {"on_each_member's_sign": {"agree": 3, "disagree": 0}, "on_each_pair's_order": {"agree": 3, "disagree": 0}}, "r²SCAN against r²SCAN+rVV10": {"on_each_member's_sign": {"agree": 3, "disagree": 0}, "on_each_pair's_order": {"agree": 3, "disagree": 0}, "mean_difference": -0.633, "mean_absolute_difference_as_percent_of_the_mean_size": 15.2, "mean_absolute_difference_in_changes_between_members_as_percent_of_their_mean_size": 18.2}, "PBEsol against r²SCAN+rVV10": {"on_each_member's_sign": {"agree": 3, "disagree": 0}, "on_each_pair's_order": {"agree": 3, "disagree": 0}, "mean_difference": -0.2, "mean_absolute_difference_as_percent_of_the_mean_size": 4.8, "mean_absolute_difference_in_changes_between_members_as_percent_of_their_mean_size": 3.6}, "LDA against r²SCAN+rVV10": {"on_each_member's_sign": {"agree": 3, "disagree": 0}, "on_each_pair's_order": {"agree": 3, "disagree": 0}, "mean_difference": 0.333, "mean_absolute_difference_as_percent_of_the_mean_size": 8.0, "mean_absolute_difference_in_changes_between_members_as_percent_of_their_mean_size": 10.9}}}, {"quantity": "the wurtzite phase's C33, in GPa", "methods_and_checks": ["DFT, for one domain at 0 K, from structures that the learned potential PET-MAD proposed. Each functional has its own relaxations. Against measurements, the stiffness of stress-free cells in r²SCAN+rVV10 had errors of −2 to +5% (5 values) in GaN."], "members": [{"member": "n = 0 (Ga48N48)", "r²SCAN+rVV10": 404.0, "r²SCAN": 399.0, "PBEsol": 382.0, "LDA": 409.0}, {"member": "n = 4 (Ga40Ca4Hf4N48)", "r²SCAN+rVV10": 299.0, "r²SCAN": 297.0, "PBEsol": 283.0, "LDA": 301.0}, {"member": "n = 8 (Ga32Ca8Hf8N48)", "r²SCAN+rVV10": 222.0, "r²SCAN": 221.0, "PBEsol": 210.0, "LDA": 221.0}], "agreement": {"margin": 1.5, "all methods": {"on_each_member's_sign": {"agree": 3, "disagree": 0}, "on_each_pair's_order": {"agree": 3, "disagree": 0}}, "r²SCAN against r²SCAN+rVV10": {"on_each_member's_sign": {"agree": 3, "disagree": 0}, "on_each_pair's_order": {"agree": 3, "disagree": 0}, "mean_difference": -2.67, "mean_absolute_difference_as_percent_of_the_mean_size": 0.9, "mean_absolute_difference_in_changes_between_members_as_percent_of_their_mean_size": 2.2}, "PBEsol against r²SCAN+rVV10": {"on_each_member's_sign": {"agree": 3, "disagree": 0}, "on_each_pair's_order": {"agree": 3, "disagree": 0}, "mean_difference": -16.7, "mean_absolute_difference_as_percent_of_the_mean_size": 5.4, "mean_absolute_difference_in_changes_between_members_as_percent_of_their_mean_size": 5.5}, "LDA against r²SCAN+rVV10": {"on_each_member's_sign": {"agree": 3, "disagree": 0}, "on_each_pair's_order": {"agree": 3, "disagree": 0}, "mean_difference": 2.0, "mean_absolute_difference_as_percent_of_the_mean_size": 0.9, "mean_absolute_difference_in_changes_between_members_as_percent_of_their_mean_size": 3.3}}}]}